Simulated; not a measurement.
{"formula": "Y6TeSe5", "space_group": "C2/m", "property": "plasma frequency and Fermi velocity", "method": {"name": "r²SCAN+rVV10", "program": "The DFT code and BoltzTraP2 26.3.1", "known_error": "In our tests on 28 metals, its plasma frequencies missed the measured ones by 13% in the median and were mostly too high, most of all in the magnets Fe and FeSn, at 1.7 and 2.6 times the measured."}, "notes": ["BoltzTraP2 interpolated the bands from 4057 irreducible k-points. The sums over the Fermi surface are at 300 K, without spin–orbit coupling. The plasma frequency is Drude's, unscreened. All electrons are taken to have one mean free path λ, which isn't calculated. Correlations that make electrons heavier are left out."], "structure": {"cell": {"a": 7.129, "b": 12.326, "c": 7.12, "beta": 109.57}, "sites": [["Y", "4i", 0.2608, 0, 0.7371], ["Y", "8j", 0.2361, 0.3264, 0.7287], ["Te", "2a", 0, 0, 0], ["Se", "2d", 0, 0.5, 0.5], ["Se", "4g", 0, 0.3316, 0], ["Se", "4h", 0, 0.1591, 0.5]], "relaxed_in": "r²SCAN+rVV10", "starting_structure": "a calculated one from the Alexandria database"}, "values": {"plasma_frequency_eV": 3.91, "rms_fermi_velocity_1e5_m_per_s": 5.86, "resistivity_times_mean_free_path_1e-16_ohm_m2": 20.1, "lowest_plasma_frequency_eV": 3.04, "highest_plasma_frequency_eV": 4.38, "resistivity_times_mean_free_path_along_best_axis_1e-16_ohm_m2": 16.5, "resistivity_times_mean_free_path_along_worst_axis_1e-16_ohm_m2": 31.1}, "ground_state": {"method": "r²SCAN+rVV10", "program": "dft", "energy_above_hull_meV_per_atom": 28, "magnetic_order": "none"}, "notes_on_the_results": {"notes": ["The plasma frequency is 4.38 eV at 2° from a, 4.19 along b and 3.04 at 2° from the normal to the ab plane, with a root mean square of 3.91. On their own k-mesh, these sums have 0.42 states per eV and atom at the Fermi level.", "The resistivity times λ is 16.5 × 10⁻¹⁶ Ω m² at 4° from a, 17.7 along b and 31.1 at 4° from the normal to the ab plane, with a harmonic mean of 20.1."]}, "run_times": {"this_property": ["r²SCAN+rVV10 single point with band energies, 11 runs (12 atoms, 180 k-points): from 16 s (bands at 84 k-points) to 84 s (bands at 1,550 k-points) on 16 vCPUs (AMD EPYC), summing to 7.6 min.", "BoltzTraP2, band interpolation and Boltzmann transport, 4 runs (12 atoms): from 4 s (6 bands, 84 irreducible k-points) to 9 s (7 bands, 1,550 irreducible k-points) on 4 vCPUs (AMD EPYC), summing to 22 s.", "BoltzTraP2, band interpolation and Boltzmann transport (12 atoms, 7 bands, 4,057 irreducible k-points): 52 s on 32 vCPUs (AMD EPYC).", "Together these used 2.5 vCPU-hours."]}}